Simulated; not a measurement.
{"formula": "Na4Ce3YS8", "space_group": "R-3m", "property": "Bader charges", "method": {"name": "r²SCAN, with Bader's analysis of the density", "program": "our DFT code", "known_error": "In our tests on over 100 crystals, our DFT code's and VASP's mean charges of an element differed by 0.01 e in the median, and by about 0.3 e at most, in perchlorates, where our DFT code's match a calculation with all the electrons."}, "notes": ["A Bader charge is not an oxidation state: in a salt it's usually smaller, and in an alloy it also counts how the atoms share the space.", "Our own script averages the atoms' charges, and gives any maximum of the density on a bond between two like atoms of a non-metal or metalloid to those atoms.", "The remaining notes are on the crystal's structure and ground state.", "r²SCAN leaves the 4f electron of trivalent Ce at the Fermi level, which can make an insulator a metal. A partly filled 4f shell has several states in r²SCAN, and a calculation can end in one that is up to 0.1 eV per atom above the lowest.", "Beside the open 4f shell of trivalent Ce, Eu or Yb, the gap in r²SCAN usually opens at the 4f levels, and was 4 to 8 times too narrow in our tests on five oxides.", "r²SCAN can choose the wrong magnetic order, or give one to a crystal that really has none."], "caution": "The crystal's structure or ground state is in some doubt; see the notes after the results.", "values": {"mean_charges_e": {"Na": 0.87, "Ce": 1.87, "Y": 2.04, "S": -1.39}, "mean_basin_volumes_Å3": {"Na": 9.7, "Ce": 20.2, "Y": 14.8, "S": 34.5}}, "structure": {"cell": {"a": 8.243, "c": 19.865}, "sites": [["Na", "3a", 0, 0, 0], ["Na", "9e", 0.5, 0, 0], ["Ce", "9d", 0.5, 0, 0.5], ["Y", "3b", 0, 0, 0.5], ["S", "6c", 0, 0, 0.2456], ["S", "18h", 0.1623, 0.8377, 0.5773]], "relaxed_in": "r²SCAN", "starting_structure": "a calculated one from the Alexandria database"}, "ground_state": {"method": "r²SCAN", "program": "our DFT code", "energy_above_hull_meV_per_atom": 5, "magnetic_order": "ferromagnetic", "kind_of_order_is_decided_in_this_method": false}, "notes_on_the_results": {"notes": ["The remaining notes are on the crystal's structure and ground state.", "The magnetic order is undecided, since the lowest states are too close to rank with confidence.", "The gap depends on the order: in r²SCAN and on the same k-points, another state, with opposed spins and no net moment, has a gap that is 0.06 eV wider."]}, "run_times": {"this_property": ["Our DFT code, r²SCAN single point with Bader charges (16 atoms, 128 k-points, spin-polarised): 40 s on 16 vCPUs (Intel Xeon)."]}}